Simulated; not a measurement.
{"formula": "Zr4PdPt", "space_group": "P4/mcc", "property": "orbital make-up of the electronic states", "method": {"name": "r²SCAN, with Löwdin's projections of the states", "program": "our DFT code", "known_error": "In our tests on 61 crystals, our DFT code and VASP agreed within 0.05 eV on a centre and 1 point on a share nine times in ten, but another choice of orbitals often changes a share by 10 to 60% of itself, and typically moves a centre by 0.1 eV, or by 0.3 for an early metal's d and 0.7 for a metal's p."}, "notes": ["Our DFT code projects the states on free atoms' orbitals, made orthogonal by Löwdin's method, and our own script averages over energy, so counts and shares are approximate.", "A shell's centre is the mean energy of the middle 80% of its filled states, over all its element's atoms, and its marks are the means around their 10% and 90% points. Its count includes its share of the bonds, so a formally empty shell has one too.", "Energies are from the Fermi level, and states are counted down to −12 eV, or −17 for Zr 4d. A shell may have gaps between its marks, so its centre is a mean and needn't be a level. Weight in a distant band can pull a mark far out, and the centre too.", "Densities of states are of both spins, and are converged to about 5%, except beside narrow peaks and in dips. Those at the Fermi level are averaged over about 0.1 eV, so beside a steep edge they take in its tail.", "The rest of the states lies in shells that aren't named, such as most elements' outer s, or in no orbital, as between the atoms. Most metals' empty p shells aren't projected on, so their neighbours' counts and shares take in part of that weight.", "These states are calculated without spin–orbit coupling, which would split Pt 5d."], "structure": {"cell": {"a": 6.676, "c": 5.45}, "sites": [["Zr", "8m", 0.1602, 0.3426, 0], ["Pd", "2a", 0, 0, 0.25], ["Pt", "2c", 0.5, 0.5, 0.25]], "relaxed_in": "r²SCAN", "starting_structure": "a calculated one from the Alexandria database"}, "values": {"filled_shells": {"Zr 4d": {"electrons_per_atom": 3.0, "centre_eV": -1.52, "lower_mark_eV": -4.5, "upper_mark_eV": -0.2}, "Pd 4d": {"electrons_per_atom": 9.2, "centre_eV": -3.95, "lower_mark_eV": -4.9, "upper_mark_eV": -2.6}, "Pt 5d": {"electrons_per_atom": 8.8, "centre_eV": -4.25, "lower_mark_eV": -5.4, "upper_mark_eV": -2.5}}, "states_at_the_fermi_level_per_eV_per_atom": 1.03, "mean_states_per_eV_per_atom_in_ranges_from_the_fermi_level": {"−1.5 to 0 eV": 1.03, "−0.3 to 0 eV": 1.33, "0 to 0.3 eV": 0.82, "0 to 1.5 eV": 0.89}, "shares_at_the_fermi_level_percent": {"Zr 4d": 75, "Pt 5d": 4, "Pd 4d": 2, "the rest": 19}, "states_at_the_fermi_level_per_eV_per_atom_of_its_element": {"Zr 4d": 1.17, "Pd 4d": 0.14, "Pt 5d": 0.22}}, "ground_state": {"method": "r²SCAN", "program": "our DFT code", "energy_above_hull_meV_per_atom": 7, "magnetic_order": "none"}, "notes_on_the_results": {"notes": ["Within 1.5 eV of the Fermi level the density of states, per eV and atom and averaged over about 0.1 eV, is highest (1.56) at −0.50 eV. It stays above half of that from −0.97 to +0.28 eV. Within 1.5 eV of the Fermi level it is lowest (0.45) at −1.45 eV."]}, "run_times": {"this_property": ["Our DFT code, r²SCAN single point with density of states (12 atoms, 252 k-points, 1,200-point k-mesh for the density of states): 45 s on 16 vCPUs (Intel Xeon)."]}}